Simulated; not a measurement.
{"formula": "Rh2PtCu", "space_group": "I-4m2", "property": "orbital make-up of the electronic states", "method": {"name": "r²SCAN, with Löwdin's projections of the states", "program": "our DFT code", "known_error": "In our tests on 61 crystals, our DFT code and VASP agreed within 0.05 eV on a centre and 1 point on a share nine times in ten, but another choice of orbitals often changes a share by 10 to 60% of itself, and typically moves a centre by 0.1 eV, or by 0.3 for an early metal's d and 0.7 for a metal's p."}, "notes": ["Our DFT code projects the states on free atoms' orbitals, made orthogonal by Löwdin's method, and our own script averages over energy, so counts and shares are approximate.", "A shell's centre is the mean energy of the middle 80% of its filled states, over all its element's atoms, and its marks are the means around their 10% and 90% points. Its count includes its share of the bonds, so a formally empty shell has one too.", "Energies are from the Fermi level, and states are counted down to −12 eV. A shell may have gaps between its marks, so its centre is a mean and needn't be a level. Weight in a distant band can pull a mark far out, and the centre too.", "Densities of states are of both spins, and are converged to about 5%, except beside narrow peaks and in dips. Those at the Fermi level are averaged over about 0.1 eV, so beside a steep edge they take in its tail.", "The rest of the states lies in shells that aren't named, such as most elements' outer s, or in no orbital, as between the atoms. Most metals' empty p shells aren't projected on, so their neighbours' counts and shares take in part of that weight.", "These states are calculated without spin–orbit coupling, which would split Pt 5d."], "structure": {"cell": {"a": 3.803, "c": 7.533}, "sites": [["Rh", "2a", 0, 0, 0], ["Rh", "2c", 0, 0.5, 0.25], ["Pt", "2b", 0, 0, 0.5], ["Cu", "2d", 0, 0.5, 0.75]], "relaxed_in": "r²SCAN", "starting_structure": "a calculated one from the Alexandria database"}, "values": {"filled_shells": {"Rh 4d": {"electrons_per_atom": 8.2, "centre_eV": -2.82, "lower_mark_eV": -5.5, "upper_mark_eV": -0.6}, "Pt 5d": {"electrons_per_atom": 8.9, "centre_eV": -3.79, "lower_mark_eV": -5.7, "upper_mark_eV": -1.0}, "Cu 3d": {"electrons_per_atom": 9.7, "centre_eV": -2.53, "lower_mark_eV": -4.4, "upper_mark_eV": -1.0}}, "states_at_the_fermi_level_per_eV_per_atom": 0.75, "mean_states_per_eV_per_atom_in_ranges_from_the_fermi_level": {"−1.5 to 0 eV": 1.39, "−0.3 to 0 eV": 0.9, "0 to 0.3 eV": 0.89, "0 to 1.5 eV": 0.7}, "shares_at_the_fermi_level_percent": {"Rh 4d": 63, "Pt 5d": 20, "Cu 3d": 10, "the rest": 7}, "states_at_the_fermi_level_per_eV_per_atom_of_its_element": {"Rh 4d": 0.94, "Pt 5d": 0.59, "Cu 3d": 0.3}}, "ground_state": {"method": "r²SCAN", "program": "our DFT code", "energy_above_hull_meV_per_atom": 39, "magnetic_order": "none"}, "notes_on_the_results": {"notes": ["Within 1.5 eV of the Fermi level the density of states, per eV and atom and averaged over about 0.1 eV, is highest (1.86) at −0.95 eV. Within 1.5 eV of the Fermi level it is lowest (0.28) at the upper end of that range."]}, "run_times": {"this_property": ["Our DFT code, r²SCAN single point with density of states (4 atoms, 11×11×11 k-mesh, 19×19×19 k-mesh for the density of states): 67 s on 4 vCPUs (Intel Xeon)."]}}